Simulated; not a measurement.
{"formula": "Rb3AgPu2O9", "space_group": "P-3m1", "property": "relaxed structure and formation energy", "method": {"name": "r²SCAN+U (U = 1 eV on Pu)", "program": "dft", "known_error": "On 18 oxides and halides of Np and Pu in our tests, each left out of the fit of its elements' energies, it missed measured formation enthalpies by 0.04 eV per atom on average, but, partly against estimated enthalpies, it put some halides 0.05 to 0.27 too low."}, "notes": ["A learned potential took the relaxation's first steps, and DFT finished it. No distortion of lower symmetry was looked for, except any that an order of spins or orbitals brings, so the crystal may be unstable against one.", "The values with spin–orbit coupling rest on a further run, with no atom moved and the spins started along c. All the others leave it out.", "The hull is built from a list of measured and predicted phases of these elements, in the same method. Most of those were relaxed by a learned potential and then loosely by DFT, which in a few left the potential's cell as it was.", "The energies of the metals with a U, and of O₂, F₂ and Cl₂, each have a shift that is fitted to measured formation enthalpies.", "The density takes Pu's mass number as 244.", "A label such as Rb1 counts that element's sites, in the structure's order.", "The formation energy is relative to bcc Rb, fcc Ag, Pu's fitted energy and O₂'s fitted energy.", "Our list of phases has no other structure of this formula, so none was compared.", "The moments on plutonium are the spins alone, without the orbital moment, which opposes the spin and is usually as large or larger. The real moments on plutonium, and their order, may be quite different, or they may vanish.", "Plutonium has no stable isotope, so this crystal is radioactive.", "The formation energy isn't corrected for spin–orbit coupling.", "In our tests on NpO₂ and PuO₂, the gap in r²SCAN+U was 0.9 to 1.4 eV too narrow (against the measured gaps in McCleskey et al., J. Appl. Phys. 113, 013515, 2013).", "With spin–orbit coupling a gap in r²SCAN+U is usually too narrow, so it needn't be nearer the real one than the gap without.", "r²SCAN+U can choose the wrong magnetic order, or give one to a crystal that really has none."], "caution": "Some of these results are doubtful; see the notes after them.", "structure": {"cell": {"a": 6.056, "c": 7.499}, "sites": [["Rb", "1a", 0, 0, 0], ["Rb", "2d", "1/3", "2/3", 0.3491], ["Ag", "1b", 0, 0, 0.5], ["Pu", "2d", "1/3", "2/3", 0.8393], ["O", "3e", 0.5, 0, 0], ["O", "6i", 0.1827, 0.8173, 0.6917]], "relaxed_in": "r²SCAN+U (U = 1 eV on Pu)", "before_relaxation": {"source": "a calculated one from the Alexandria database", "space_group": "P-3m1", "cell": {"a": 6.148, "c": 7.618}, "sites": [["Rb", "1a", 0, 0, 0], ["Rb", "2d", "1/3", "2/3", 0.3502], ["Ag", "1b", 0, 0, 0.5], ["Pu", "2d", "1/3", "2/3", 0.8422], ["O", "3e", 0.5, 0, 0], ["O", "6i", 0.1839, 0.8161, 0.6949]]}}, "values": {"formation_energy_eV_per_atom": -2.048, "energy_above_hull_meV_per_atom": 68, "band_gap_eV": 1.27, "gap_is_direct": false, "least_direct_gap_eV": 1.28, "density_g_per_cm3": 6.95, "volume_Å3_per_atom": 15.88, "magnetic_order": "antiferromagnetic", "kind_of_order_is_decided_in_this_method": true, "net_moment_μB_per_formula_unit": 0.0, "band_gap_with_spin_orbit_eV": 0.96, "dimensions_of_bonding": 3, "is_polar": false, "nearest_neighbours_Å": {"Pu–O": 1.93, "Ag–O": 2.4, "Rb–O": 3.0}, "neighbours": {"Rb1": "12 O (6 at 3.00 and 6 at 3.03 Å) [RbO₁₂ cuboctahedron]", "Rb2": "12 O (3 at 3.02, 6 at 3.05 and 3 at 3.15 Å) [RbO₁₂ cuboctahedron]", "Ag": "6 O at 2.40 Å [AgO₆ octahedron]", "Pu": "6 O (3 at 1.93 and 3 at 2.12 Å) [PuO₆ octahedron, uneven bonds]", "O1": "2 Pu at 2.12 Å (180° apart) and 4 Rb (2 at 3.03 and 2 at 3.15 Å)", "O2": "1 Pu at 1.93 Å, 1 Ag at 2.40 Å and 4 Rb (1 at 3.00, 1 at 3.02 and 2 at 3.05 Å)"}, "shortest_distances_of_other_pairs_Å": {"Rb–Ag": 3.67, "Rb–Pu": 3.68}, "lowest_mixture_of_other_formulas": [{"formula": "Rb2Pu2O7", "space_group": "P-1", "share_of_atoms": 0.489, "formation_energy_eV_per_atom": -2.572, "structure_is_by_analogy": true}, {"formula": "Rb2PuO4", "space_group": "I4/mmm", "share_of_atoms": 0.311, "formation_energy_eV_per_atom": -2.441, "structure_is_from": "the Materials Project"}, {"formula": "AgO", "space_group": "P2_1/c", "share_of_atoms": 0.133, "formation_energy_eV_per_atom": -0.23, "structure_is_from": "the Materials Project"}, {"formula": "RbO2", "space_group": "I4/mmm", "share_of_atoms": 0.067, "formation_energy_eV_per_atom": -1.022, "structure_is_from": "the Materials Project"}], "energy_above_that_mixture_meV_per_atom": 68}, "notes_on_the_results": {"notes": ["Through its 6 O, Ag shares corners with 6 Pu. Through its 6 O, Pu shares corners with 3 Ag and 3 Pu (Pu–O–Pu 180°). That count leaves out Rb.", "Occupations of the f shells' natural orbitals, out of 1 for each spin, with U = 1 eV on Pu: Pu, majority 0.99, 0.54, 0.52 × 2, 0.27, 0.23 × 2 and minority 0.33, 0.31 × 2, 0.22, 0.20 × 2, 0.00. These 5f orbitals are found without spin–orbit coupling, which would mix them, so the real states are combinations of them.", "The electrons with a U may settle in several states, and this is the lowest that a search found in this cell.", "The band gap is indirect, from M to A. The least direct gap lies at A."]}, "run_times": {"relaxation_and_ground_state": ["The learned potential PET-OMat, first guess at the structure, which DFT may not use (15 atoms): 8 s on 4 vCPUs (Intel Xeon).", "r²SCAN+U single point, 11 runs: from 13 s (15 atoms, 4×4×4 k-mesh, light settings) to 70 s (15 atoms, 144 k-points, spin-polarised) on 4 vCPUs (Intel Xeon), summing to 6.7 min.", "r²SCAN+U single point, 5 runs (spin-polarised): from 15 s to 40 s (both of those: 30 atoms, 32 k-points, light settings) on 16 vCPUs (Intel Xeon), summing to 1.9 min.", "r²SCAN+U search for the lowest filling of the orbitals, 2 runs (15 atoms, 18 k-points, spin-polarised, light settings): 24 to 93 s each on 4 vCPUs (Intel Xeon).", "r²SCAN+U relaxation, 2 runs (15 atoms, spin-polarised): 18 s (100 k-points, 2 steps) and 33 s (36 k-points, 6 steps) on 16 vCPUs (Intel Xeon).", "r²SCAN+U single point with band energies, 2 runs (15 atoms, 144 k-points, spin-polarised): 31 s (bands at 38 k-points) and 47 s (bands at 9 k-points) on 16 vCPUs (Intel Xeon).", "r²SCAN+U single point with band energies (15 atoms, 36 k-points, bands at 9 k-points, spin-polarised): 34 s on 4 vCPUs (Intel Xeon).", "r²SCAN+U+SOC single point with band energies, 2 runs (15 atoms, 36 k-points): 37 s (bands at 9 k-points) and 4.7 min (with a search for the band edges over many further k-points) on 16 vCPUs.", "Together these used 3.1 vCPU-hours."]}}